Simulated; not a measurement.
{"title": "Ligand's removal by a hydrogen atom, on GaN(10-10), with one NH₂ on each top Ga and one H on each top N: first GaMe₃ binds at N–H and loses Me as CH₄; and in this step an H atom takes the grafted group's Me, as CH₄", "sort": "ligand's removal by a hydrogen atom", "process": "Steps of this sort occur in a plasma's half-cycle of atomic layer deposition. These molecules and this surface are one of many combinations that were calculated for comparison, and need not be a working process.", "equation": "N–GaMe₂* + H → N–GaMe* + CH₄", "notation": "A star marks what is bound to the surface. The atoms before a grafted atom count the surface's hydrogens that its ligands have taken, and it may be bonded to more. Me is methyl.", "surface": "GaN(10-10), with one NH₂ on each top Ga and one H on each top N, carrying the product of N–H* + GaMe₃ → N–GaMe₂* + CH₄. Its Ga atom is bonded to one N and one NH₂ of the face's own", "molecules": ["GaMe₃, trimethylgallium (TMGa)", "H, hydrogen atom", "CH₄, methane"], "series": [{"series": "on several surfaces: first GaMe₃ binds at X–H and loses Me as CH₄; and in this step an H atom takes the grafted group's Me, as CH₄", "what_changes": "the surface", "here": "GaN(10-10), with one NH₂ on each top Ga and one H on each top N"}, {"series": "on GaN(10-10), with one NH₂ on each top Ga and one H on each top N: first GaL₃ binds at N–H and loses L as HL; and in this step an H atom takes the grafted group's L, as HL", "what_changes": "the ligand L", "here": "Me"}], "method": {"slab": "The slab was cut from the bulk crystal, with 4 bilayers and the same ending on its back. That and the lowest 2 bilayers are held. The best arrangements from annealing with the learned potential PET-MAD-S were at most 0.01 eV lower in DFT. The cell has r²SCAN+rVV10's own lattice constants. For this record DFT relaxed all but the 72 held atoms of the slab's 152 (Ga₄₉C₂H₄₁N₆₀), in a periodic cell of 10.85 by 10.35 Å at 118° (0.99 nm²) that is 30 Å high.", "dft": "Plane-wave PAW DFT in our DFT code, with a cutoff of 510 eV (around which the plane waves fade out), the Γ point alone, Gaussian smearing of 0.01 eV and a dipole correction. Each gas is one molecule in a box, at the same cutoff. Structures were converged on r²SCAN+rVV10's own forces, to 0.03 eV/Å unless a doubt says otherwise, by our optimiser, in which a learned potential only chooses the next point. Each energy is then a single point with a search for lower electronic states, magnetic ones included. The values in HSE06-D3(BJ), rev-vdW-DF2 and RPBE are such single points on r²SCAN+rVV10's structures, and not those methods' own minima or saddles. RPBE has no dispersion term, so can put a state that dispersion binds, as it does a large adsorbed molecule, far too high.", "search": "Paths were searched with the potential PET-MAD (PET-MAD-S 1.6, learned from r²SCAN without spin), with D3(BJ) added. From 2 choices of reacting atoms it relaxed 196 poses with the bonds half made, tried to climb from 17 of them to saddles, and drove the bonds from 20 other starts, and found 20 paths, repeats included. 2 of the lowest paths were then tried in DFT. The record gives one that runs downhill from the gas if there is one, and otherwise the lowest, preferring those without side reactions. Each saddle has a negative curvature in DFT, and was followed down on both sides. A lower path, or another reaction altogether, may exist. Any barrier between the gas and the path's start wasn't searched for in DFT.", "zero_point_terms": "They are harmonic, from the vibrations of 14 atoms at and around the reacting bonds, with all the others held. Each is for r²SCAN+rVV10's own states, and needn't suit a method whose value is between others.", "warnings": "The optimiser's points go through the program's interface for dynamics, which can warn of a trajectory's energy whenever the search jumps to an unrelated structure. A real change of electronic state at a given structure shows against its single point, and is then listed as a doubt."}, "known_errors": ["This sort of step hasn't been checked against measurements. Where 17 of our saddles' energies from the gas were set against experiments, mostly for small molecules on silicon and metals, r²SCAN+rVV10 was off by 0.38 eV on average (70% of their mean size), and too low in 16. On the same structures the error was 0.30 eV (55%) in rev-vdW-DF2, 0.28 eV (51%) in RPBE.", "In 97 random steps of this kind, searched with one potential, a second search with twice the tries found a path more than 0.1 eV lower, or one with no barrier, in 16, where barriers averaged 0.9 eV. Three slower ones hadn't ended, and neither search can find a mechanism that wasn't among its routes.", "On our structures, mostly of non-metals, VASP's single points repeated 133 of r²SCAN+rVV10's barriers to 0.008 eV on average (1% of their mean size), and 159 reaction energies to 0.012 eV (1%). A finer k-mesh moved such values by under 0.01 eV on average (under 1%), and by 0.17 eV at most.", "Energies are electronic ones, extrapolated to no smearing, with no zero-point, thermal or entropy terms and no spin–orbit coupling. They hold for this slab and coverage, and the slab's size wasn't varied for this case."], "doubts": ["Some of these results are doubtful; see the notes after them."], "reacting_bonds": {"site_and_mechanism": "at the ligand's C", "bonds_to_form": ["H153–C149"], "bonds_to_break": ["Ga144–C149"]}, "outcome": "One saddle was found on the path. The path's largest rise is from the reactants apart to the saddle.", "values": [{"quantity": "barrier, for a part of the step", "definition": "The energy of the saddle less that of the adsorbed complex. The path itself starts 0.36 eV above the latter, and no barrier between those two was calculated. That minimum lies above the reactants apart, so the rise from the gas is larger.", "eV": null}, {"quantity": "saddle's energy from the gas, for a part of the step", "definition": "The energy of the saddle less that of the reactants apart. It's negative where the saddle lies below the gas's level.", "eV": null}, {"quantity": "reverse barrier, for a part of the step", "definition": "The energy of the saddle less that of the path's end.", "eV": null}, {"quantity": "largest rise", "definition": "Each method's own largest rise from one state to a later one, between the reactants and the products, among the states that it calculated. In r²SCAN+rVV10 it's from the reactants apart to the saddle.", "eV": null}, {"quantity": "adsorption energy", "definition": "The energy of intermediate 1 less that of the reactants apart. It's negative where the gas binds, before it reacts. But that state lies past the path's highest saddle, so it isn't the one in which the gas first binds. Only places near the reacting sites were searched.", "eV": {"r²SCAN+rVV10": -0.06, "HSE06-D3(BJ)": -0.02, "rev-vdW-DF2": -0.06, "RPBE": 0.07}, "agreement": "The slab's 3 methods with dispersion agree on the sign, and span 0.04 eV. RPBE, without dispersion, has the opposite sign to r²SCAN+rVV10.", "zero_point_term_to_add_eV": {"r²SCAN+rVV10": 0.02}}, {"quantity": "reaction energy", "definition": "The energy of the products apart less that of the reactants apart. It's negative where the step releases energy. The surface after was relaxed from this path's end, and may not be in its lowest form.", "eV": null}, {"quantity": "reaction energy to the lowest product found", "definition": "The same equation's energy, to the lowest product of a separate search over sites and conformers, which a learned potential proposed and DFT relaxed. No path to that product was calculated. Its route or site, before it relaxed: at the ligand's C. In it Ga144 is bonded to N106, C149, N93 and N100.", "eV": null}, {"quantity": "reaction energy before anything leaves", "definition": "The energy of the path's end less that of the reactants apart.", "eV": null}, {"quantity": "desorption energy of what leaves", "definition": "The energy of the products apart less that of the path's end. It includes the surface's relaxation afterwards, and no barrier to it was searched for.", "eV": null}], "notes": ["Where two minima follow each other on the path, the saddle between them wasn't located. They can differ in conformation or in bonding.", "In the potential, 10 of the 20 paths that were found reached the product with no saddle.", "The first search's path had its top at +0.80 eV from the reactants apart in r²SCAN+rVV10, and a saddle at which none of the step's bonds was clearly changing. So the search was repeated from another seed. That gave a path whose saddles and end reach +0.79 eV, and whose last energy, with any further reactions, is -1.32 eV. It was less sound or not clearly better, so this record gives the first. The first's last energy is -1.32 eV.", "No rate is given, since the barrier or the vibrations that were calculated don't support one.", "HSE06-D3(BJ)'s values are less sure, since the program warned of the path's end and the surface after the step (gap may close)."], "states": {"about": "All of these are r²SCAN+rVV10's, unless a key names another method. An atom's number is its place in the cell, and a bonded neighbour is any atom within about 1.3 times the sum of the covalent radii, which at a saddle can be a mere contact. Energies count from the surface before the step, with any arriving gas far away. An imaginary wavenumber is from DFT's curvature along a direction that the optimiser's model gave, so its size is a lower limit. Stiff vibrations are the harmonic ones above 1300 cm⁻¹, of the atoms around the reacting bonds alone. Atoms' moments are Hirshfeld's. A slab's gap and edges are those of the whole thin slab at its k-points, surface states and underside included, so they aren't the material's own. Where a molecule has no bound empty level, its LUMO is a state of its box. The dipole is the whole cell's, and is positive where its positive end is on top.", "in_order": [{"state": "the surface before the step", "is": "a minimum", "lengths_Å": {"Ga144–C149": 2.0}, "bonded_neighbours_Å": {"Ga144": "C145 1.99, C149 2.00, N93 2.00, N106 2.03", "C149": "H150 1.09, H151 1.09, H152 1.10, Ga144 2.00"}, "bader_charges_e": {"Ga144": 1.47, "C149": -0.41}, "gap_eV": {"r²SCAN+rVV10": 2.59, "HSE06-D3(BJ)": 3.58}, "band_edges_from_the_vacuum_eV": {"r²SCAN+rVV10": {"highest_filled": -5.16, "lowest_empty": -2.57}, "HSE06-D3(BJ)": {"highest_filled": -5.8, "lowest_empty": -2.22}}, "dipole_e_Å": 0.27}, {"state": "the arriving gas", "is": "an atom of H", "bonded_neighbours_Å": {"H153": "none"}, "bader_charges_e": {"H153": 0.0}, "moments_muB": {"molecule": 1.0, "H153": 1.0}}, {"state": "the adsorbed complex", "is": "a minimum off the path, the lowest that was found with the gas whole, which may lie at another site", "energy_eV": 0.09, "lengths_Å": {"H153–Ga144": 1.61, "H153–H117": 2.07}, "bonded_neighbours_Å": {"H117": "N94 1.02", "Ga144": "H153 1.61, C145 1.97, C149 1.98, N106 2.08", "H153": "Ga144 1.61"}, "bader_charges_e": {"H117": 0.39, "Ga144": 1.32, "H153": -0.49}, "moments_muB": {"cell": 1.0, "N93": 0.72}, "gap_eV": {"r²SCAN+rVV10": 0.67, "HSE06-D3(BJ)": 1.68}, "dipole_e_Å": -0.14, "other_bonds_since_the_reactants": "Ga144–H153 formed, and N93–Ga144 parted"}, {"state": "the path's start", "is": "a minimum", "energy_eV": 0.46, "lengths_Å": {"H153–C149": 3.03, "Ga144–C149": 1.99}, "other_bonds_since_the_reactants": "Ga144–H153 formed, and N93–Ga144 parted"}, {"state": "the saddle", "is": "a saddle", "energy_eV": 0.79, "lengths_Å": {"H153–C149": 2.61, "Ga144–C149": 2.0}, "angles_deg": {"Ga144–C149–H153": 40}, "imaginary_wavenumber_per_cm": 140, "bonded_neighbours_Å": {"Ga144": "H153 1.68, C145 1.97, C149 2.00, N106 2.01", "C149": "H150 1.09, H152 1.09, H151 1.09, Ga144 2.00", "H153": "Ga144 1.68"}, "bader_charges_e": {"Ga144": 1.33, "C149": -0.38, "H153": -0.29}, "moments_muB": {"cell": 1.0, "N93": 0.32, "H153": 0.27}, "gap_eV": {"r²SCAN+rVV10": 0.28, "HSE06-D3(BJ)": 0.96}, "dipole_e_Å": 0.2, "other_bonds_since_the_reactants": "N93–Ga144 parted"}, {"state": "intermediate 1", "is": "a minimum", "energy_eV": -0.06, "lengths_Å": {"H153–C149": 3.25, "Ga144–C149": 2.0}, "bonded_neighbours_Å": {"Ga144": "C145 1.99, C149 2.00, N93 2.00, N106 2.03", "C149": "H150 1.09, H151 1.09, H152 1.10, Ga144 2.00", "H153": "none"}, "bader_charges_e": {"Ga144": 1.47, "C149": -0.41, "H153": 0.0}, "moments_muB": {"cell": 1.0, "H153": 0.88}, "gap_eV": {"r²SCAN+rVV10": 2.2, "HSE06-D3(BJ)": 3.56}, "dipole_e_Å": 0.26}, {"state": "the path's end", "is": "a minimum", "lengths_Å": {"H153–C149": 1.09, "Ga144–C149": 3.9}, "bonded_neighbours_Å": {"Ga144": "N106 1.95, N93 1.99, N112 2.24, C145 1.96", "C149": "H151 1.09, H150 1.09, H153 1.09, H152 1.09", "H153": "C149 1.09"}, "bader_charges_e": {"Ga144": 1.52, "C149": 0.0, "H153": -0.01}, "moments_muB": {"cell": 1.0}, "gap_eV": {"r²SCAN+rVV10": 0.08, "HSE06-D3(BJ)": 0.2}, "dipole_e_Å": 0.71, "other_bonds_since_the_reactants": "N112–Ga144 formed"}, {"state": "the surface after the step", "is": "a minimum", "stiff_vibrations_per_cm": [1445, 1450, 1608, 2881, 3009, 3086, 3113, 3469], "bonded_neighbours_Å": {"Ga144": "N106 1.95, N93 1.99, N112 2.23, C145 1.96"}, "bader_charges_e": {"Ga144": 1.52}, "moments_muB": {"cell": 1.0}, "gap_eV": {"r²SCAN+rVV10": 0.09, "HSE06-D3(BJ)": 0.21}, "band_edges_from_the_vacuum_eV": {"HSE06-D3(BJ)": {"highest_filled": -2.2, "lowest_empty": -1.99}}, "dipole_e_Å": 0.66, "other_bonds_since_the_reactants": "N112–Ga144 formed"}, {"state": "the leaving gas", "is": "a molecule of CH₄", "lengths_Å": {"H153–C149": 1.09}, "bonded_neighbours_Å": {"C149": "H152 1.09, H151 1.09, H150 1.09, H153 1.09", "H153": "C149 1.09"}, "bader_charges_e": {"C149": 0.02, "H153": -0.01}, "homo_lumo_gap_eV": {"r²SCAN+rVV10": 9.73, "HSE06-D3(BJ)": 10.18}}]}, "structures": {"about": "Positions in Å of the reacting groups and the atoms that hold them, with the vacuum along +z. The slab is periodic in its plane, so two bonded atoms may be printed a cell apart. The minima and saddles are r²SCAN+rVV10's.", "the path's start": "N93 4.54 1.63 17.31; N106 3.35 4.18 19.47; N112 5.89 5.73 19.42; Ga144 3.89 2.75 20.98; C145 5.85 2.55 20.74; C149 3.01 0.98 20.74; H150 3.17 0.56 19.74; H151 3.51 0.30 21.45; H152 1.95 0.94 20.96; H153 3.38 3.62 22.18", "the saddle": "N93 4.50 1.69 17.54; N106 3.38 4.17 19.40; N112 5.83 5.76 19.42; Ga144 4.05 2.50 20.29; C145 5.99 2.51 20.62; C149 3.01 0.80 20.51; H150 3.17 0.11 19.69; H151 3.44 0.38 21.42; H152 1.94 0.95 20.67; H153 3.50 3.03 21.78", "the path's end": "N93 4.55 1.82 17.71; N106 3.07 3.95 19.34; N112 5.75 4.93 19.25; Ga144 4.73 2.94 19.35; C145 5.47 2.35 21.07; C149 2.42 0.61 21.45; H150 3.03 -0.03 22.08; H151 2.39 1.62 21.85; H152 1.41 0.21 21.40; H153 2.84 0.63 20.44"}, "notes_on_the_results": {"doubts": ["Ga144–C149 parted between intermediate 1 and the path's end, where no saddle was located, so the saddles given are those of other parts of the step.", "The path's start lies 0.46 eV above the reactants apart. No path up to it was converged, so a higher saddle may lie there.", "The program warned of the lowest product in HSE06-D3(BJ) (gap may close).", "Another proposed path, which might be lower, came to nothing in DFT. It reacted in another way first.", "At the saddle none of the step's own bonds is clearly forming or breaking: each is either well beyond a bond's length or little changed by the unstable mode, in which Ga144 moves most. So it's either a very loose saddle or that of another motion on the way, such as a group's turning. Values that rest on it are this path's, and a better path may lie lower."]}, "run_times": ["search for the lowest product with the learned potential PET-MAD and D3(BJ), 2 runs (153 to 157 atoms): 672 to 835 s each on 16 vCPUs (AMD EPYC).", "first guesses at the step's saddles with the learned potential PET-MAD and D3(BJ) (157 atoms): 319 s on 16 vCPUs (AMD EPYC).", "relaxations with a learned potential, and not DFT (152 atoms): 62 s on one shared H100.", "checks of the proposed structures with the learned potential PET-MAD and D3(BJ) (157 atoms): 44 s on 8 vCPUs (AMD EPYC).", "r²SCAN+rVV10 relaxation in our DFT code, with the learned potential PET-MAD choosing the steps, 17 runs (144 to 153 atoms): 35 to 640 s each on 16 vCPUs (AMD EPYC, Intel Xeon, Intel Xeon 6975P-C).", "r²SCAN+rVV10 single point in our DFT code, with a search for lower electronic states, 31 runs (144 to 153 atoms): 39 to 870 s each on 16 vCPUs (AMD EPYC, AMD EPYC 9755, AMD EPYC 9R45, Intel Xeon, Intel Xeon 6975P-C, Intel Xeon Platinum 8488C).", "r²SCAN+rVV10 relaxation of a molecule in our DFT code, with the learned potential PET-MAD choosing the steps, 5 runs (1 to 13 atoms): 22 to 35 s each on 8 vCPUs (AMD EPYC, Intel Xeon).", "r²SCAN+rVV10 single point of a molecule in our DFT code, with a search for lower electronic states, 5 runs (1 to 13 atoms): 20 to 34 s each on 8 vCPUs (AMD EPYC, Intel Xeon).", "search for the step's paths with the learned potential PET-MAD and D3(BJ), 2 runs (153 atoms): 5,635 to 6,127 s each on 16 vCPUs (AMD EPYC).", "r²SCAN+rVV10 search for saddles and their ends in our DFT code, with the learned potential PET-MAD choosing the steps, 2 runs (153 atoms): 8,354 to 21,254 s each on 16 vCPUs (AMD EPYC, Intel Xeon).", "rev-vdW-DF2 single point in our DFT code, with a search for lower electronic states, 2 runs (148 to 152 atoms): 49 to 81 s each on 16 vCPUs (AMD EPYC).", "RPBE single point in our DFT code, with a search for lower electronic states, 2 runs (148 to 152 atoms): 38 to 61 s each on 16 vCPUs (AMD EPYC).", "HSE06-D3(BJ) single point in our DFT code, with a search for lower electronic states (148 atoms): 414 s on 16 vCPUs (Intel Xeon).", "rev-vdW-DF2 single point of a molecule in our DFT code, with a search for lower electronic states, 3 runs (1 to 5 atoms): 10 to 33 s each on 8 vCPUs (AMD EPYC, Intel Xeon).", "RPBE single point of a molecule in our DFT code, with a search for lower electronic states, 3 runs (1 to 5 atoms): 7 to 20 s each on 8 vCPUs (AMD EPYC, Intel Xeon).", "HSE06-D3(BJ) single point of a molecule in our DFT code, with a search for lower electronic states, 3 runs (1 to 5 atoms): 8 to 34 s each on 8 vCPUs (AMD EPYC, Intel Xeon).", "HSE06-D3(BJ) single point in our DFT code, with a search for lower electronic states (152 atoms): 15 s on one H100.", "rev-vdW-DF2 single points on 5 structures in our DFT code, with a search for lower electronic states (153 atoms): 492 s on 16 vCPUs (Intel Xeon).", "RPBE single points on 5 structures in our DFT code, with a search for lower electronic states (153 atoms): 314 s on 16 vCPUs (AMD EPYC).", "HSE06-D3(BJ) single points on 5 structures in our DFT code, with a search for lower electronic states (153 atoms): 2,443 s on 16 vCPUs (Intel Xeon).", "r²SCAN+rVV10 force constants by finite differences in our DFT code, 13 runs (148 to 153 atoms): 479 to 5,006 s each on 16 vCPUs (AMD EPYC, Intel Xeon).", "r²SCAN+rVV10 force constants by finite differences in our DFT code, 3 runs (1 to 5 atoms): 24 to 155 s each on 8 vCPUs (AMD EPYC, Intel Xeon).", "rev-vdW-DF2 single points on 8 structures in our DFT code, with a search for lower electronic states (153 atoms): 461 s on 16 vCPUs (AMD EPYC).", "RPBE single points on 8 structures in our DFT code, with a search for lower electronic states (153 atoms): 627 s on 16 vCPUs (AMD EPYC).", "HSE06-D3(BJ) single points on 8 structures in our DFT code, with a search for lower electronic states (153 atoms): 114 s on one H100."]}